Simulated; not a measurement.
{"formula": "EuOs4Sb12", "space_group": "Im-3", "property": "orbital make-up of the electronic states", "method": {"name": "r²SCAN+rVV10, with Löwdin's projections of the states", "program": "our DFT code", "known_error": "In our tests on 61 crystals, our DFT code and VASP agreed within 0.05 eV on a centre and 1 point on a share nine times in ten, but another choice of orbitals often changes a share by 10 to 60% of itself, and typically moves a centre by 0.1 eV, or by 0.3 for an early metal's d and 0.7 for a metal's p."}, "notes": ["Our DFT code projects the states on free atoms' orbitals, made orthogonal by Löwdin's method, and our own script averages over energy, so counts and shares are approximate.", "A shell's centre is the mean energy of the middle 80% of its filled states, over all its element's atoms, and its marks are the means around their 10% and 90% points. Its count includes its share of the bonds, so a formally empty shell has one too.", "Energies are from the Fermi level, and states are counted down to −12 eV, or −17 for Eu 5d, Sb 5s and Sb 5p. A shell may have gaps between its marks, so its centre is a mean and needn't be a level. Weight in a distant band can pull a mark far out, and the centre too.", "Densities of states are of both spins, and are converged to about 5%, except beside narrow peaks and in dips. Those at the Fermi level are averaged over about 0.1 eV, so beside a steep edge they take in its tail.", "The rest of the states lies in shells that aren't named, such as most elements' outer s, or in no orbital, as between the atoms. Most metals' empty p shells aren't projected on, so their neighbours' counts and shares take in part of that weight.", "The d shell of Eu is wide enough to take in part of the neighbours' states, so its weight in the filled states and at the Fermi level can be too high.", "These states are calculated without spin–orbit coupling, which would split Eu 4f, Os 5d and Sb 5p.", "The remaining notes are on the crystal's structure and ground state.", "r²SCAN puts Eu's filled 4f levels too high, which narrows the gap of a compound of divalent Eu or closes it, and its volume can be 5% too small."], "caution": "The crystal's structure or ground state is in some doubt; see the notes after the results.", "values": {"filled_shells": {"Eu 5d": {"electrons_per_atom": 1.7, "centre_eV": null, "lower_mark_eV": null, "upper_mark_eV": -0.6}, "Eu 4f": {"electrons_per_atom": 6.8, "centre_eV": -0.51, "lower_mark_eV": -0.7, "upper_mark_eV": -0.3}, "Os 5d": {"electrons_per_atom": 7.3, "centre_eV": -2.0, "lower_mark_eV": -4.8, "upper_mark_eV": -0.4}, "Sb 5s": {"electrons_per_atom": 1.6, "centre_eV": -9.1, "lower_mark_eV": -11.3, "upper_mark_eV": -4.6}, "Sb 5p": {"electrons_per_atom": 3.2, "centre_eV": -2.9, "lower_mark_eV": -6.7, "upper_mark_eV": -0.5}}, "states_at_the_fermi_level_per_eV_per_atom": 0.78, "mean_states_per_eV_per_atom_in_ranges_from_the_fermi_level": {"−1.5 to 0 eV": 1.26, "−0.3 to 0 eV": 1.13, "0 to 0.3 eV": 0.37, "0 to 1.5 eV": 0.11}, "shares_at_the_fermi_level_percent": {"Sb 5p": 51, "Os 5d": 33, "Eu 4f": 9, "Sb 5s": 2, "Eu 5d": 1, "the rest": 4}, "states_at_the_fermi_level_per_eV_per_atom_of_its_element": {"Eu 5d": 0.18, "Eu 4f": 1.15, "Os 5d": 1.1, "Sb 5s": 0.017, "Sb 5p": 0.56}}, "structure": {"cell": {"a": 9.336}, "sites": [["Eu", "2a", 0, 0, 0], ["Os", "8c", 0.25, 0.25, 0.25], ["Sb", "24g", 0, 0.1567, 0.3409]], "relaxed_in": "r²SCAN+rVV10", "starting_structure": "a calculated one from the Materials Project"}, "ground_state": {"method": "r²SCAN+rVV10", "program": "our DFT code", "energy_above_hull_meV_per_atom": 0, "magnetic_order": "ferromagnetic"}, "notes_on_the_results": {"notes": ["Part of Eu 5d lies far down, among the s bands, which pull its lower mark down to −9.9 eV, and can pull its centre too, which comes out at −3.71 eV, so neither is given as a value.", "Within 1.5 eV of the Fermi level the density of states, per eV and atom and averaged over about 0.1 eV, is highest (2.14) at −0.55 eV. It stays above half of that from −0.72 to −0.12 eV. Unaveraged, it is under 0.002, as in a gap or a very light band, from about +0.64 to +1.34 eV.", "The remaining notes are on the crystal's structure and ground state.", "The ground state's Fermi level lies about 0.8 eV below a gap of about 0.5 eV, with 2 holes between them for every 17 atoms.", "r²SCAN+rVV10 can choose the wrong magnetic order in a metal."]}, "run_times": {"this_property": ["Our DFT code, r²SCAN+rVV10 single point with density of states (17 atoms, 6×6×6 k-mesh, 10×10×10 k-mesh for the density of states, spin-polarised): 1.7 min on 16 vCPUs (AMD EPYC)."]}}